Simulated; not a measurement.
{"formula": "RhPSe", "space_group": "P2_13", "property": "relaxed structure and formation energy", "method": {"name": "r²SCAN", "program": "dft", "known_error": "On compounds other than oxides and halides in our tests, it missed measured formation enthalpies by 0.06 eV per atom and volumes by 1.6% on average. Its competing phases and elements may have used any of our builds. Put on one zero, their energies agreed within 0.13 meV per atom in nine of ten, but about one magnetic run in fifty ended in another state."}, "notes": ["A learned potential took the relaxation's first steps, and DFT finished it. No distortion of lower symmetry was looked for, except any that an order of spins or orbitals brings, so the crystal may be unstable against one.", "The hull is built from a list of measured and predicted phases of these elements, in the same method. Most of those were relaxed by a learned potential and then loosely by DFT, which in a few left the potential's cell as it was.", "In our tests the cohesive energies of 22 transition metals missed by 0.4 eV per atom on average, and a compound carries its elements' errors in proportion.", "The formation energy is relative to fcc Rh, black P (measured enthalpies usually start from red P or else from white P, which lies higher) and trigonal Se.", "A real form can lie above another if it is made at high pressure or temperature. DFT can also misrank two forms, as r²SCAN puts rutile above anatase, and hcp Co above bcc.", "The gap in r²SCAN is typically 20 to 30% too narrow, by our tests."], "values": {"formation_energy_eV_per_atom": -0.737, "energy_above_hull_meV_per_atom": 20, "cohesive_energy_eV_per_atom": 4.52, "band_gap_eV": 1.37, "gap_is_direct": false, "least_direct_gap_eV": 1.67, "density_g_per_cm3": 7.15, "volume_Å3_per_atom": 16.48, "magnetic_order": "none", "dimensions_of_bonding": 3, "is_polar": false, "nearest_neighbours_Å": {"P–Se": 2.31, "Rh–P": 2.37}, "neighbours": {"Rh": "3 P at 2.37 Å and 3 Se at 2.51 Å [RhP₃Se₃ octahedron, angles 85 to 98°]", "P": "1 Se at 2.31 Å and 3 Rh at 2.37 Å", "Se": "1 P at 2.31 Å and 3 Rh at 2.51 Å"}, "lowest_mixture_of_other_formulas": [{"formula": "RhP2", "space_group": "P2_1/c", "share_of_atoms": 0.5, "formation_energy_eV_per_atom": -0.741, "structure_is_from": "the Materials Project"}, {"formula": "RhSe2", "space_group": "Pnma", "share_of_atoms": 0.5, "formation_energy_eV_per_atom": -0.517, "structure_is_from": "the Materials Project"}], "energy_above_that_mixture_meV_per_atom": -108}, "measured": ["Measured: density 7.26 g/cm³ (pyrite type, 298 K, ordered, X-ray density)."], "structure": {"cell": {"a": 5.826}, "sites": [["Rh", "4a", 0.0138, 0.0138, 0.0138], ["P", "4a", 0.6135, 0.6135, 0.6135], ["Se", "4a", 0.3847, 0.3847, 0.3847]], "relaxed_in": "r²SCAN", "before_relaxation": {"source": "a calculated one from the Materials Project", "space_group": "P2_13", "cell": {"a": 5.826}, "sites": [["Rh", "4a", 0.0138, 0.0138, 0.0138], ["P", "4a", 0.6135, 0.6135, 0.6135], ["Se", "4a", 0.385, 0.385, 0.385]]}}, "notes_on_the_results": {"notes": ["Through its 3 Se, Rh shares corners with 6 Rh (Rh–Se–Rh 115°). That count leaves out P.", "The crystal lies 20 meV per atom above another structure of this formula, one from Alexandria in space group Pca2_1. That structure has a formation energy of −0.757 eV per atom and 16.5 Å³ per atom, and is listed with 12 atoms in its primitive cell. On its own mesh of k-points, that structure's gap is 1.3 eV in r²SCAN.", "The relaxed crystal is itself among the listed phases, one from the Materials Project, and the Materials Project or the COD lists a sample in its space group.", "No moments survive from a start with parallel spins.", "The band gap is indirect, from a point near k = (0.41, 0, 0.4) to a point near k = (0.43, 0.43, 0.43). The least direct gap lies at a point near k = (0.39, 0.01, 0.32). Here k is in the reciprocal axes of the conventional cell."]}, "run_times": {"relaxation_and_ground_state": ["r²SCAN single point, 2 runs (12 atoms): 9 s (250 k-points) and 12 s (54 k-points, spin-polarised) on 4 vCPUs (AMD EPYC).", "r²SCAN relaxation (12 atoms, 54 k-points, 4 steps): 12 s on 4 vCPUs (AMD EPYC).", "r²SCAN single point with band energies, 4 runs (12 atoms, 54 k-points): from 7 s (bands at 25 k-points) to 11 s (bands at 33 k-points) on 4 vCPUs (AMD EPYC), summing to 37 s.", "Together these used 4.7 vCPU-minutes."]}}